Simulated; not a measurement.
{"material": "amorphous SiO₂/largely crystalline HfO₂ with an oxide layer of 50% Ce and 50% Dy", "family": "dipole layers between amorphous silica and largely crystalline hafnia", "design": {"dopant": "Ce", "codopant": "Dy", "share": 50}, "added_cations_1e14_per_cm2": {"Ce": 3.63, "Dy": 3.63}, "method": "Learned potentials made this structure. NEP89 quenched the two films, and PET-MAD relaxed them, and then, with every mass set to 25 u, melted the middle of the stack at 5000 K, held it at 3200 K for 4.5 ps, cooled it to 1400 K in 9 ps and then to 100 K, and relaxed it. r²SCAN in our DFT code at 500 eV (PAW, Γ point, dipole correction) then relaxed it for up to 12 steps, towards 0.12 eV/Å. Atoms tagged 0 stayed where the potentials put them, and those tagged 2 moved as one body. The undoped stacks' and crystalline oxides' values were calculated beforehand in our DFT code, with the same PAW files. A threshold shift is the vacuum step of a blank, which is the same stack with a layer of HfO₂, less this stack's. The learned potential is poor for open 4f shells, so it melted Y in place of Dy, and only the DFT relaxation tells the two apart. There Dy is trivalent, with its 4f electrons held in the core, so their levels are left out of the gap.", "check_against_measurements": "This method missed its check: for six elements, differences between mean shifts were 0.32 V off, where 0.25 was allowed and predicting no change gives 0.44. That supports a large change's direction, and not its size. The other quantities are unchecked. No measured shift was compared for Ce. Measured with Dy alone, in other stacks: about −0.25 V from a 1 nm cap, of which an unknown share reached the interface (Van Elshocht et al., Journal of Vacuum Science and Technology B 27, 209, 2009).", "limits": "There is no silicon channel, gate metal or fixed charge, and the layer was put at the interface by hand. The potentials have no explicit long-range electrostatics. PET-MAD's energies favour large dipoles more than r²SCAN's do, so it probably exaggerates differences between layers. The slab's free faces can set its gap. The melt's height is fixed by an assumed volume for each oxide, which the added thickness mostly repeats.", "note": "This is one small glass. Its step scatters from glass to glass by 0.6 to 1.2 V, depending on the layer, so only the mean of many is a prediction. A state's shares are as our DFT code divides it among the atoms, and another division would give other shares.", "caution": "Some of these results are doubtful; see the notes after them.", "zero_of_the_shifts": "The blank only adds HfO₂ to HfO₂, which should shift nothing, yet its vacuum step lies 0.26 ± 0.05 V from that of the stack with no layer, for an unknown cause. So the zero of these shifts is unsure by about that much, and those from the blank were mostly more negative than the measured ones.", "threshold_shift_of_all_cells_V": {"mean": -0.493, "standard_error": 0.064, "cells": 121, "mean_from_the_stack_with_no_layer": -0.224}, "r2SCAN": {"vacuum_step_hafnia_less_silica_eV": -1.131, "slab_gap_eV": 1.51, "highest_filled_state_shares": {"O": 0.91, "Si": 0.02, "Hf": 0.0, "Ce": 0.06, "Dy": 0.01}, "lowest_empty_state_shares": {"O": 0.03, "Si": 0.0, "Hf": 0.0, "Ce": 0.97, "Dy": 0.0}, "threshold_shift_V": 0.397, "largest_force_left_eV_per_angstrom": 0.226, "dopants": {"Ce": {"effective_coordination_number": 4.75, "oxygen_bond_angstrom": 2.202, "share_of_its_oxygens_on_Si": 0.38, "share_of_its_oxygens_on_Hf": 0.44}, "Dy": {"effective_coordination_number": 5.43, "oxygen_bond_angstrom": 2.295, "share_of_its_oxygens_on_Si": 0.67, "share_of_its_oxygens_on_Hf": 0.24}}, "Si_O_Si_bridges": 41, "oxygens_on_one_Si": 14, "O_O_bonds": 0}, "structure_from_the_learned_potentials": {"cell_angstrom": [10.5, 10.5, 29.0], "elements": "O O Si O O O O O O O Si O O O Si Si O O Si Si O O Si Si O O Si O Si Si O Si Si Si Si Si O Si Si O Si O Si O O O O O Si O O O O O O Si O O O O O O O Si O O Si O O O O O O Hf Hf Hf O O O Hf O O O O O Hf O O O Hf Hf Hf O O O Hf O O O O O Hf O O O O O O O Hf O O O O Hf O Hf O O Hf Hf O O O Hf O O O O O Hf O Hf Hf Hf Hf O Hf O O O Hf O Hf O O Ce O O O O Dy O Ce O O O O Dy Ce O O Dy O Dy Ce", "tags": "1010001011010010111101101000001110001111111110101111000010000010000101112211222121112211111212222121121221212212111112122111222222211112111222211111111111111111111111", "positions_angstrom": [[7.314, 2.18, 18.292], [10.096, 2.97, 6.032], [9.05, 9.038, 11.566], [10.276, 7.886, 8.156], [8.275, 9.634, 7.512], [0.673, 5.413, 7.274], [8.328, 5.048, 10.285], [6.567, 9.819, 5.367], [1.215, 6.275, 9.699], [7.873, 8.552, 12.633], [7.968, 6.648, 6.381], [2.979, 4.653, 15.97], [10.433, 0.871, 7.577], [6.603, 4.826, 8.374], [6.39, 8.046, 13.065], [10.237, 1.318, 6.022], [3.294, 2.05, 11.072], [10.173, 5.182, 13.394], [2.236, 6.058, 16.368], [2.363, 5.523, 10.538], [8.426, 7.992, 5.526], [3.546, 6.508, 10.994], [6.792, 2.533, 11.326], [3.906, 7.888, 7.932], [3.331, 7.161, 13.863], [9.047, 0.356, 5.398], [1.273, 0.52, 8.408], [5.052, 3.951, 6.552], [8.095, 9.594, 5.9], [8.754, 8.41, 8.464], [6.022, 3.892, 10.808], [4.816, 7.438, 10.633], [3.086, 2.667, 9.583], [2.573, 0.771, 5.868], [4.541, 2.48, 7.003], [5.128, 10.182, 6.033], [3.438, 10.402, 12.414], [0.531, 4.091, 12.512], [6.045, 2.445, 14.174], [8.196, 4.037, 16.412], [6.737, 5.091, 9.955], [5.311, 8.316, 11.878], [4.312, 1.199, 12.032], [2.893, 4.26, 9.732], [1.192, 2.867, 13.291], [2.347, 10.496, 7.304], [5.763, 1.254, 11.245], [4.578, 6.407, 7.783], [9.162, 3.667, 10.01], [10.375, 3.609, 11.084], [6.087, 6.506, 10.309], [8.528, 8.734, 10.027], [7.896, 7.128, 7.95], [5.435, 1.147, 6.714], [3.135, 2.264, 6.207], [9.962, 4.317, 6.995], [1.96, 5.854, 17.981], [4.354, 2.448, 8.609], [2.32, 7.533, 7.693], [6.473, 6.124, 6.024], [8.878, 5.3, 6.271], [1.109, 0.936, 5.187], [4.297, 8.388, 9.427], [0.96, 6.769, 8.168], [9.624, 3.639, 8.442], [4.681, 8.892, 6.918], [5.628, 5.337, 7.175], [1.783, 2.02, 8.917], [3.78, 10.468, 5.109], [9.443, 0.067, 11.851], [1.739, 5.153, 12.0], [1.174, 10.141, 9.725], [5.683, 5.752, 21.881], [6.938, 2.25, 23.462], [8.372, 3.969, 18.539], [5.88, 2.195, 19.767], [8.406, 5.754, 22.067], [5.684, 2.251, 21.88], [5.646, 0.501, 23.837], [3.335, 7.623, 18.531], [5.644, 7.507, 23.836], [1.825, 0.619, 19.729], [5.587, 3.815, 14.857], [9.767, 4.04, 20.143], [0.391, 4.003, 23.829], [9.522, 7.502, 22.355], [5.784, 9.02, 14.287], [0.332, 1.191, 15.289], [6.982, 3.979, 20.031], [3.255, 0.529, 18.177], [8.561, 0.507, 18.675], [6.94, 9.249, 23.462], [7.244, 9.319, 18.151], [3.158, 2.253, 22.076], [5.686, 9.247, 21.879], [9.521, 4.002, 22.354], [0.392, 0.502, 23.829], [4.512, 5.726, 18.318], [8.408, 9.251, 22.068], [3.188, 0.505, 16.099], [4.524, 7.564, 20.207], [4.27, 7.505, 22.367], [7.023, 7.564, 19.963], [8.088, 7.5, 23.885], [2.833, 4.002, 23.889], [9.791, 5.772, 18.079], [5.645, 4.005, 23.837], [4.527, 2.303, 18.231], [8.085, 4.002, 23.881], [1.683, 9.251, 23.462], [4.486, 3.964, 20.219], [0.391, 7.502, 23.829], [3.397, 7.242, 16.415], [7.072, 0.457, 20.095], [5.924, 5.766, 19.776], [1.816, 4.061, 19.847], [0.692, 2.308, 19.636], [0.434, 5.746, 21.873], [6.834, 1.342, 15.082], [1.684, 5.75, 23.461], [6.94, 5.752, 23.462], [4.514, 0.487, 20.136], [4.619, 9.275, 18.138], [2.105, 9.23, 18.167], [9.521, 0.503, 22.356], [3.156, 9.255, 22.076], [2.832, 0.503, 23.891], [3.157, 5.754, 22.075], [0.431, 2.25, 21.874], [8.087, 0.501, 23.884], [4.272, 0.503, 22.368], [9.863, 0.59, 20.243], [8.477, 7.504, 18.506], [0.768, 9.293, 19.745], [5.875, 9.303, 19.772], [4.272, 4.005, 22.365], [1.804, 7.463, 19.938], [3.347, 3.986, 18.51], [7.303, 5.751, 18.282], [0.433, 9.248, 21.874], [8.404, 2.251, 22.068], [1.685, 2.252, 23.461], [2.83, 7.502, 23.89], [0.587, 5.786, 19.706], [6.431, 6.583, 13.712], [9.747, 7.346, 20.206], [9.418, 5.577, 15.652], [10.456, 8.24, 11.855], [0.975, 6.566, 15.507], [9.786, 2.245, 18.18], [2.049, 2.405, 17.865], [1.082, 10.422, 11.86], [8.339, 7.612, 16.352], [9.174, 2.141, 15.58], [1.514, 9.206, 13.796], [7.114, 2.719, 12.918], [4.632, 1.873, 13.497], [9.76, 9.215, 18.484], [2.006, 2.512, 15.42], [3.382, 9.287, 14.569], [0.173, 3.844, 15.79], [8.71, 0.235, 16.596], [1.165, 7.053, 13.256], [8.125, 2.447, 10.389], [4.827, 5.79, 14.909], [7.222, 9.518, 15.919]]}, "structure_after_r2SCAN": {"cell_angstrom": [10.5, 10.5, 29.0], "elements": "O O Si O O O O O O O Si O O O Si Si O O Si Si O O Si Si O O Si O Si Si O Si Si Si Si Si O Si Si O Si O Si O O O O O Si O O O O O O Si O O O O O O O Si O O Si O O O O O O Hf Hf Hf O O O Hf O O O O O Hf O O O Hf Hf Hf O O O Hf O O O O O Hf O O O O O O O Hf O O O O Hf O Hf O O Hf Hf O O O Hf O O O O O Hf O Hf Hf Hf Hf O Hf O O O Hf O Hf O O Ce O O O O Dy O Ce O O O O Dy Ce O O Dy O Dy Ce", "tags": "1010001011010010111101101000001110001111111110101111000010000010000101112211222121112211111212222121121221212212111112122111222222211112111222211111111111111111111111", "positions_angstrom": [[7.408, 2.244, 17.685], [10.096, 2.97, 6.032], [9.011, 8.982, 11.583], [10.276, 7.886, 8.156], [8.275, 9.634, 7.512], [0.673, 5.413, 7.274], [8.321, 5.073, 10.277], [6.567, 9.819, 5.367], [1.192, 6.278, 9.716], [7.774, 8.511, 12.645], [7.968, 6.648, 6.381], [3.124, 4.702, 15.525], [10.433, 0.871, 7.577], [6.603, 4.826, 8.374], [6.361, 7.746, 12.942], [10.237, 1.318, 6.022], [3.213, 2.252, 10.998], [10.25, 5.048, 13.028], [2.302, 6.078, 15.859], [2.418, 5.466, 10.373], [8.426, 7.992, 5.526], [3.513, 6.522, 10.888], [6.737, 2.647, 11.336], [3.906, 7.888, 7.932], [3.451, 7.048, 13.614], [9.047, 0.356, 5.398], [1.273, 0.52, 8.408], [5.052, 3.951, 6.552], [8.095, 9.594, 5.9], [8.754, 8.41, 8.464], [5.981, 4.006, 10.822], [4.792, 7.472, 10.59], [3.041, 2.73, 9.466], [2.573, 0.771, 5.868], [4.541, 2.48, 7.003], [5.128, 10.182, 6.033], [3.44, 10.652, 12.449], [0.61, 3.933, 12.224], [5.989, 2.513, 14.14], [8.453, 3.962, 15.771], [6.731, 5.158, 9.945], [5.255, 8.32, 11.873], [4.226, 1.462, 11.998], [2.924, 4.339, 9.398], [1.064, 2.56, 12.922], [2.347, 10.496, 7.304], [5.687, 1.394, 11.272], [4.578, 6.407, 7.783], [9.095, 3.671, 9.952], [10.415, 3.508, 10.84], [6.096, 6.594, 10.253], [8.49, 8.794, 10.019], [7.896, 7.128, 7.95], [5.435, 1.147, 6.714], [3.135, 2.264, 6.207], [9.962, 4.317, 6.995], [2.027, 5.878, 17.47], [4.354, 2.448, 8.609], [2.32, 7.533, 7.693], [6.473, 6.124, 6.024], [8.878, 5.3, 6.271], [1.109, 0.936, 5.187], [4.283, 8.444, 9.41], [0.96, 6.769, 8.168], [9.624, 3.639, 8.442], [4.681, 8.892, 6.918], [5.628, 5.337, 7.175], [1.761, 2.054, 8.821], [3.78, 10.468, 5.109], [9.381, -0.021, 12.069], [1.928, 4.864, 11.807], [1.156, 10.24, 9.794], [5.764, 5.806, 21.261], [7.019, 2.304, 22.842], [8.479, 3.992, 17.91], [5.995, 2.261, 19.155], [8.487, 5.808, 21.448], [5.765, 2.305, 21.26], [5.727, 0.555, 23.217], [3.366, 7.681, 18.043], [5.725, 7.561, 23.217], [1.903, 0.654, 19.205], [5.722, 3.784, 15.05], [9.851, 4.091, 19.526], [0.472, 4.057, 23.209], [9.604, 7.556, 21.736], [5.803, 8.403, 14.378], [0.808, 1.034, 14.859], [7.093, 4.051, 19.405], [3.376, 0.554, 17.727], [8.647, 0.572, 18.009], [7.021, 9.303, 22.842], [7.32, 9.385, 17.414], [3.24, 2.307, 21.457], [5.768, 9.302, 21.259], [9.602, 4.056, 21.734], [0.473, 0.556, 23.21], [4.655, 5.769, 17.616], [8.489, 9.306, 21.449], [3.436, 0.5, 15.655], [4.64, 7.554, 19.62], [4.351, 7.559, 21.747], [7.125, 7.614, 19.287], [8.169, 7.555, 23.266], [2.914, 4.057, 23.269], [9.876, 5.812, 17.469], [5.726, 4.059, 23.218], [4.624, 2.359, 17.67], [8.166, 4.056, 23.261], [1.764, 9.305, 22.842], [4.594, 4.074, 19.599], [0.472, 7.556, 23.21], [3.392, 7.316, 15.996], [7.165, 0.49, 19.439], [6.028, 5.81, 19.132], [1.907, 4.094, 19.275], [0.789, 2.349, 19.051], [0.515, 5.8, 21.253], [6.483, 1.082, 14.713], [1.765, 5.804, 22.841], [7.021, 5.806, 22.842], [4.614, 0.544, 19.54], [4.652, 9.287, 17.628], [2.158, 9.285, 17.609], [9.602, 0.557, 21.736], [3.237, 9.309, 21.457], [2.913, 0.557, 23.272], [3.238, 5.808, 21.455], [0.512, 2.304, 21.255], [8.168, 0.555, 23.264], [4.353, 0.557, 21.748], [9.927, 0.622, 19.61], [8.574, 7.572, 17.851], [0.796, 9.343, 19.143], [5.996, 9.342, 19.14], [4.354, 4.059, 21.745], [1.858, 7.52, 19.409], [3.43, 4.034, 17.934], [7.381, 5.782, 17.573], [0.514, 9.302, 21.255], [8.485, 2.306, 21.448], [1.766, 2.306, 22.841], [2.912, 7.557, 23.27], [0.656, 5.821, 19.127], [6.45, 6.2, 13.279], [9.821, 7.417, 19.565], [9.49, 5.627, 15.138], [10.302, 8.068, 11.802], [1.043, 6.569, 15.001], [9.903, 2.292, 17.586], [2.183, 2.416, 17.317], [1.066, 10.669, 11.952], [8.534, 7.613, 15.712], [9.724, 2.199, 14.902], [1.651, 9.073, 13.388], [7.099, 2.818, 12.921], [4.461, 2.342, 13.384], [9.829, 9.271, 17.824], [2.448, 2.445, 14.977], [3.468, 9.156, 14.355], [0.508, 3.793, 15.329], [8.887, 0.411, 15.925], [1.362, 6.974, 12.816], [8.048, 2.486, 10.386], [5.09, 5.835, 14.973], [7.515, 9.626, 15.155]]}, "notes_on_the_results": {"known_limit": "Where our DFT code holds a lanthanide's 4f shell in the core, it uses pslibrary's PAW files with an added f projector. That projector was set by agreement with VASP, so a repeat in VASP isn't wholly independent. "}, "run_times": ["melt and quench of 2 cells with the learned potential PET-MAD, 64 runs (166 atoms): 2,069 to 6,482 s each on 4 vCPUs (AMD EPYC, Intel Xeon).", "r²SCAN relaxation in our DFT code, 128 runs (166 atoms): 449 to 12,205 s each on 16 vCPUs (AMD EPYC, Intel Xeon).", "HSE06 single point in our DFT code, 3 runs (166 atoms): 586 to 864 s each on 16 vCPUs (AMD EPYC, Intel Xeon)."]}